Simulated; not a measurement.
{"formula": "CeEu2TaO6", "space_group": "P2_1/c", "property": "Mössbauer parameters", "of": {"nucleus": "151Eu"}, "method": {"name": "r²SCAN", "program": "dft", "known_error": "In our tests its isomer shifts missed 26 measured ones by 1.3 mm/s on average, of a range of 14."}, "notes": ["The parameters are for atoms at rest. Velocities are for the γ ray of 21.54 keV. They are calculated without the U, on the structure and in the magnetic order that r²SCAN+U gave. The coupling is eQVzz, for the ground level's tabulated quadrupole moment Q of +903 mb (Stone, IAEA, INDC(NDS)-0833, 2021).", "The isomer shift is against EuF₃, from the density at the nucleus by a straight line that is fitted to the measured shifts of 26 sites. It spreads the shifts of Eu(II) about half as widely again as they are measured. For Eu(III) it has held only in oxides and a fluoride. Beside Cl and Br, r²SCAN left that ion partly divalent, and its shift 4 mm/s too low. We haven't compared this nucleus's calculated couplings with measured ones.", "Spin–orbit coupling is left out, which can move the gradients at and beside Ce, Eu and Ta. In our tests it moved some heavy elements' by next to nothing, and Bi's in Bi₂Se₃ by over half.", "The gradients are those of the magnetic state, whose order, uneven filling of the orbitals or slight distortion can give a site a gradient or an asymmetry that the structure's symmetry forbids.", "The remaining notes are on the crystal's structure and ground state.", "r²SCAN can make the volume of a compound of divalent Eu 5% too small.", "r²SCAN puts europium's filled 4f states too high, so the real gap may be much wider than r²SCAN's.", "With spin–orbit coupling a gap in r²SCAN+U is usually too narrow, so it needn't be nearer the real one than the gap without.", "r²SCAN+U can choose the wrong magnetic order, or give one to a crystal that really has none."], "caution": "The crystal's structure or ground state is in some doubt; see the notes after the results.", "values": {"sites": {"Eu": {"isomer_shift_mm_per_s": -11.8, "quadrupole_coupling_mm_per_s": -15.51, "Vzz_1e21_V_per_m2": -12.3, "asymmetry": 0.55, "Vzz_axis": "at 64° to its shortest bond (to O)"}}}, "structure": {"cell": {"a": 5.823, "b": 6.029, "c": 10.151, "beta": 124.7}, "sites": [["Ce", "2a", 0, 0, 0], ["Eu", "4e", 0.2644, 0.0527, 0.7484], ["Ta", "2d", 0.5, 0, 0.5], ["O", "4e", 0.1652, 0.0425, 0.2741], ["O", "4e", 0.2759, 0.6823, 0.0529], ["O", "4e", 0.3883, 0.2254, 0.0636]], "relaxed_in": "r²SCAN+U (U = 1 eV on Ce)", "starting_structure": "a calculated one from the Open Quantum Materials Database"}, "ground_state": {"method": "r²SCAN+U", "program": "dft", "energy_above_hull_meV_per_atom": 20, "magnetic_order": "ferromagnetic"}, "notes_on_the_results": {"notes": ["No hyperfine field is given, since in our tests at Eu and Gd its contact part was 3 to 8 times the whole measured field.", "The remaining notes are on the crystal's structure and ground state.", "Learned potentials relaxed some other structures of this formula and put them higher, and DFT didn't calculate them, so one may still be lower.", "Going by its formulas, the lowest mixture of competing phases holds more trivalent Eu than the crystal does. r²SCAN binds that ion too weakly, and so puts the crystal too low against that mixture.", "The electrons with a U may settle in several states, and this is the lowest that a search found in this cell."]}, "run_times": {"this_property": ["r²SCAN single point (20 atoms, 36 k-points, spin-polarised): 3.7 min on 4 vCPUs (Intel Xeon).", "r²SCAN single point (20 atoms, 140 k-points, spin-polarised): 1.7 min on 16 vCPUs (AMD EPYC).", "r²SCAN single point with electric field gradients (20 atoms, 140 k-points, spin-polarised): 2.1 min on 16 vCPUs (Intel Xeon).", "Together these used 75 vCPU-minutes."]}}